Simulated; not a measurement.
{"property": "adsorption energy", "adsorbate": "SiI4", "adsorbate_name": "silicon tetraiodide", "adsorbate_formula": "I4Si", "surface": "bare anatase TiO₂(101)", "series": ["Adsorption of the compounds SiX4 on bare anatase TiO₂(101), changing the ligands", "Adsorption of the compounds MI4 on bare anatase TiO₂(101), changing the central atom M", "Adsorption of SiI4 on bare oxides, changing the oxide"], "definition": "The energy of the slab with one adsorbate, less those of the relaxed clean slab and the free adsorbate, so that a negative one means binding. It has no zero-point, thermal or spin–orbit term.", "method": "Plane-wave PAW DFT, with a dipole correction and Gaussian smearing of 0.01 eV, extrapolated to none. r²SCAN+rVV10 relaxed the slabs at a cutoff of 570 eV with the Γ point. rev-vdW-DF2, RPBE-D3, HSE06-D3 and ωB97M-V are self-consistent single points on those structures, at 510 eV (570 for ωB97M-V). D3 is the dftd3 library's, with zero damping for RPBE and Becke–Johnson damping for HSE06. The free adsorbate is in a box, at Γ. The DFT code's cutoffs are the middle of a smooth edge, and its single points have its search for lower electronic states. The slab's runs have no spin, and that with the adsorbate was tested for a magnetic state.", "slab": "The slab was cut from the bulk crystal, with 4 corrugated layers, of which the lowest is held. Its back is bare and relaxed. Its cell has 96 O and 48 Ti, and one adsorbate on one side, which is 0.86 per nm².", "search": "The learned potential PET-MAD with D3 and another learned potential proposed poses from 208 starts and 48 further moves. DFT took a few steps in 13 trials, and went on to relax 5. The search was for the whole molecule, and didn't look for its reactions, whose products may lie much lower. Starts were put in contact, so a barrier may lie between the gas and a structure here.", "known_errors": "Against 25 measured energies of small molecules on bare MgO, TiO₂ and ZnO, r²SCAN+rVV10 passed our check. It missed them by 0.12 eV on average (20% of their mean), always binding too strongly, and changes between like cases by 0.08 eV (23%). The other methods' errors in the energies were 9% in rev-vdW-DF2, 17% in RPBE-D3, 24% in HSE06-D3 and 19% in ωB97M-V. None of those adsorbates had I or Si, so this case counts as unchecked. In 76 adsorptions of molecules on silicon and, less often, its oxide and nitride, mostly weak ones, the mean differences from our values corrected to CCSD(T) were 8% (0.05 eV) for r²SCAN+rVV10, 10% for rev-vdW-DF2, 12% for ωB97M-V, 15% for RPBE-D3 and 17% for HSE06-D3. In 70 random cases, two searches that were at least as thorough as this one differed by over 0.05 eV in five (by up to 1.2 eV, or about 50%), and in a sixth only one of them found a minimum with the molecule whole. So a lower structure is missed in a few per cent or more. In 25 cases, 1.3 to 2 times the area moved the energy by 0.02 eV on average (1%), and 0.19 at most. In 27 cases on nine crystalline faces, a slab half as thick again moved it by 0.01 eV on average (1%) and 0.08 at most, but on rutile TiO₂(110) the thickness moved it by up to 0.3 eV (12%).", "adsorption_energy_eV": {"r²SCAN+rVV10": -1.13, "rev-vdW-DF2": -0.85, "RPBE-D3": -0.65, "HSE06-D3": -1.66, "ωB97M-V": -1.12}, "agreement": "The 5 functionals agree on the sign. They span 1.01 eV, or 89% of r²SCAN+rVV10's value.", "lower_product_from_another_start": {"about": "So in r²SCAN+rVV10 the whole adsorbate is at best metastable. The barrier to this wasn't calculated and may be high, and other products may lie lower.", "binding": "It is split into I3Si (bonded to the surface's O and Ti) and I (bonded to the surface's Ti). Within the adsorbate 1 I–Si bond opened.", "energy_from_the_same_zero_eV": {"r²SCAN+rVV10": -1.87, "rev-vdW-DF2": -1.53, "RPBE-D3": -1.53, "HSE06-D3": -2.36, "ωB97M-V": -1.95}}, "log10_of_the_desorption_rate_per_s": {"about": "Only an estimate, which takes the binding energy for the barrier. Its prefactor of 1e16 per second is assumed, and could be off by two or three powers of ten. Each 0.1 eV of error in the energy is about another, and r²SCAN+rVV10 mostly binds too strongly, so the true rate is probably higher, and may lie outside the range. A reaction may come first.", "150 °C": {"r²SCAN+rVV10": 3, "range_over_the_functionals": [-4, 8]}, "300 °C": {"r²SCAN+rVV10": 6, "range_over_the_functionals": [1, 10]}}, "in_r²SCAN+rVV10": {"geometry": {"about": "A bond here is a distance within 0.4 Å of the sum of two covalent radii, or 0.3 Å with H.", "binding": "3 of its I are each bonded to 1 Ti of the surface; its Si is bonded to 1 O of the surface.", "bonds_to_the_surface": {"adsorbate I (which had bonds to 1 Si) to surface Ti (which had bonds to 5 O)": {"ang": [2.83, 3.04, 3.04], "bond_index_ICOBI": [0.47, 0.3, 0.3]}, "adsorbate Si (which had bonds to 4 I) to surface O (which had bonds to 2 Ti)": {"ang": [1.7], "bond_index_ICOBI": [0.7]}}, "height_of_its_lowest_Si_over_the_outermost_O_ang": 1.83, "its_most_changed_bonds_free_and_adsorbed_ang": {"I–Si": [[2.438, 2.676], [2.438, 2.624], [2.438, 2.552], [2.438, 2.552]]}, "largest_move_in_the_slab_but_for_H_ang": {"O": 0.32}, "shortest_distance_to_its_periodic_images_ang": 6.29}, "parts_of_the_energy_eV": {"straining_the_slab": 1.62, "straining_the_adsorbate": 2.2, "between_its_periodic_images_without_the_slab": 0.0, "joining_the_two_in_those_shapes": -4.95}, "rVV10's_term_within_the_whole_eV": -0.71, "bader_charges_e": {"net_on_the_adsorbate's_atoms": 0.38, "at_its_closest_bonds_before_and_after": {"adsorbate Si (which had bonds to 4 I)": [2.04, 2.07], "surface O (which had bonds to 2 Ti)": [-1.04, -1.48], "adsorbate I (which had bonds to 1 Si)": [-0.51, -0.39], "surface Ti (which had bonds to 5 O)": [2.29, 2.28]}}, "dipole_of_the_free_adsorbate_debye": 0.02, "shift_of_the_vacuum_level_on_adsorption_eV": 0.52, "vibrations": {"about": "Harmonic and unscaled. The slab is fixed but for atoms bonded to the adsorbate (unless 6.5 or more times as heavy as their partner), so some modes are partly the slab's. The zero-point change is with all of it fixed. The adsorbed list has only modes with over 12% of their kinetic energy on the adsorbate, so it may lack the I–Ti and Si–O stretching against the surface, in which mostly the slab's lighter atom moves. Modes against the surface are rough, and those under 100 cm⁻¹ aren't listed.", "free_per_cm": [404, 402, 402, 168], "adsorbed_per_cm": [732, 461, 366, 361, 307, 270, 260, 133, 126, 112, 106], "change_of_zero_point_energy_on_adsorption_eV": 0.02}, "other_relaxed_structures": [{"binding": "2 of its I are each bonded to 1 Ti of the surface.", "closest_bonds": ["adsorbate I (which had bonds to 1 Si) to surface Ti (which had bonds to 5 O), 3.29 Å", "adsorbate I (which had bonds to 1 Si) to surface Ti (which had bonds to 5 O), 3.29 Å"], "energy_from_the_same_zero_eV": -0.93}, {"binding": "Its I is near enough to the surface's Ti for a long or partial bond.", "closest_bonds": ["adsorbate I (which had bonds to 1 Si) to surface Ti (which had bonds to 5 O), 3.41 Å"], "energy_from_the_same_zero_eV": -0.83}], "structure": {"about": "In Å, from the slab's nearest atom, with z along the outward normal.", "cell_ang": [[11.325, 0.0, 0.0], [0.0, 10.247, 0.0], [0.0, 0.0, 34.0]], "adsorbate": ["Si 0.00 0.30 1.67", "I 0.00 0.21 4.29", "I 1.98 1.91 1.75", "I 0.00 -2.37 1.83", "I -1.98 1.91 1.75"], "nearest_atoms_of_the_slab": ["O 0.00 0.00 0.00", "Ti 0.00 -1.92 -0.96", "Ti 1.91 3.30 -0.95", "Ti -1.91 3.30 -0.95", "O 3.80 2.81 -0.89", "O -3.80 2.81 -0.89", "O 1.92 -2.29 -0.90", "O -1.92 -2.29 -0.90", "O 3.78 -0.20 -0.23", "O -3.78 -0.20 -0.23", "O 0.00 2.84 -0.91", "O -1.89 1.38 -1.66", "O 1.89 1.38 -1.66", "Ti 0.00 1.06 -1.72", "O 1.90 4.96 -0.16", "O -1.90 4.96 -0.16", "O 0.00 -3.71 -1.58"]}}, "orbital_levels_from_the_vacuum_eV": {"about": "A thin slab's edges differ from a thick crystal's, and may be those of either face. An empty level within 1.2 eV of the vacuum is left out.", "r²SCAN+rVV10": {"clean_slab_over_the_whole_zone": {"highest_filled": -7.73, "lowest_empty": -4.96}, "free_adsorbate": {"highest_filled": -6.88, "lowest_empty": -3.25}, "clean_slab_on_the_mesh": {"highest_filled": -7.85, "lowest_empty": -4.96}, "with_the_adsorbate_on_the_mesh": {"highest_filled": -6.53, "lowest_empty": -5.48, "shares_of_those_on_the_adsorbate": [0.94, 0.0]}}, "HSE06": {"clean_slab_over_the_whole_zone": {"highest_filled": -8.46, "lowest_empty": -4.55}, "free_adsorbate": {"highest_filled": -7.33, "lowest_empty": -3.08}, "clean_slab_on_the_mesh": {"highest_filled": -8.58, "lowest_empty": -4.55}, "with_the_adsorbate_on_the_mesh": {"highest_filled": -6.96, "lowest_empty": -5.1, "shares_of_those_on_the_adsorbate": [0.94, 0.0]}}}, "runs_below": "They are those on the slab with its adsorbate, and any that ran out of memory. The references' had like inputs, and are left out with their warnings. The first steps were stopped after six on purpose, which the DFT code can call a failure.", "run_times": ["relaxations with a learned potential, and not DFT (149 atoms): 32 s on one shared H100.", "search for poses with the learned potential PET-MAD-S 1.6.0 and D3 (149 atoms): 1,521 s on 16 vCPUs (AMD EPYC).", "r²SCAN+rVV10 first steps from several poses in the DFT code, 4 runs (149 atoms): 418 to 825 s each on 8 vCPUs (AMD EPYC, Intel Xeon).", "r²SCAN+rVV10 relaxation, 3 runs (149 atoms): 88 to 275 s each on 8 vCPUs (AMD EPYC, Intel Xeon).", "r²SCAN+rVV10 forces at displaced structures, for vibrations, in the DFT code (149 atoms): 2,827 s on 8 vCPUs (Intel Xeon).", "r²SCAN+rVV10 single point, 4 runs (149 atoms): 255 to 816 s each on 8 vCPUs (AMD EPYC, Intel Xeon).", "rev-vdW-DF2 and RPBE single points, 2 runs (149 atoms): 51 to 93 s each on 8 vCPUs (AMD EPYC, Intel Xeon).", "HSE06 single point, 2 runs (149 atoms): 1,073 to 1,242 s each on 8 vCPUs (Intel Xeon).", "run in the DFT code that needed more memory, 2 runs: 750 to 756 s each on 8 vCPUs (AMD EPYC).", "ωB97M-V single point, 2 runs (149 atoms): 1,020 to 1,130 s each on 16 vCPUs (AMD EPYC)."]}